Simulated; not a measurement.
{"fragment": "CH2C(CH)CH2", "formula": "C4H5", "face": "RhAl(110)", "about": "Part of a network of reactions for the thermal atomic layer deposition of RhAl on itself. The slab was cut from the crystal at rev-vdW-DF2's lattice (a = 2.990 Å), and is 6.4 Å thick, with its lowest 50% of atoms held and Al and Rh outermost. In rev-vdW-DF2 it had the lowest surface energy of 8 endings of 5 low-index faces that aren't polar, each in its smallest cell, at chemical potentials midway between those of the film's equilibria with its two neighbouring solids. In rev-vdW-DF2's tests of this slab with Cl, CO and an adatom, a finer k-mesh than the energies' moved an energy of adsorption by up to 0.04 eV (2.3%), a wider cell (where the site was the same) by 0.009 eV (0.5%), and more held layers by 0.06 eV (3.7%), where the percentages are of those energies' mean size.", "method": "Plane-wave PAW DFT. rev-vdW-DF2 made the structures and vibrations, from starts that learned potentials proposed, and r²SCAN+rVV10, optB88-vdW and RPBE are single points on those structures. optB88-vdW is close kin to rev-vdW-DF2, so their agreement shows little, and RPBE has no dispersion, so it binds large fragments too weakly. A star marks what is adsorbed. Each fragment is alone in its cell on a clean face, where a film that grows is crowded and rough. Energies are electronic, with no zero-point energy unless they say so. The slab is Al32Rh32, with its lowest 32 atoms held, in a cell of 1.01 nm² by 22.5 Å, with a dipole correction. Its k-mesh is 2×2 shifted for structures and 3×3 for energies, which are extrapolated from a Gaussian smearing of 0.2 eV. Each energy had a search for lower electronic states. rev-vdW-DF2's also tested for a magnet, and the other methods have spin only where it found one. Free molecules and solids were relaxed in rev-vdW-DF2 too, in cells and meshes of their own, and each method has one cutoff for them and the slab. Atoms count as bonded within 1.22 times the sum of their covalent radii plus 0.1 Å, and hollows of different stacking aren't told apart. Wavenumbers are with the slab held still, so by the reduced mass the stretch of a bond to one of its atoms is too low, by up to about half where that atom is much the lighter.", "search": "The learned potential PET-MAD relaxed 112 starts, which were made by docking it at random sites. It then tried 64 changes to the lowest. Another learned potential relaxed 144 more starts. DFT relaxed 5 of the proposed structures.", "known_errors": ["Against 9 binding energies of H, O and small molecules on Ru, Rh and Ir, derived from measurements, the mean absolute error was 0.33 eV (29% of the mean size) in rev-vdW-DF2, 0.49 (43%) in r²SCAN+rVV10, 0.33 (29%) in optB88-vdW and 0.29 (25%) in RPBE. In rev-vdW-DF2, all of them were too strong. RPBE's error is mostly that of NH₃ and two alkanes, which it binds too weakly or not at all. In rev-vdW-DF2, 7 differences between them of over 0.2 eV (0.61 on average) were 25% off, and 100% had the right sign. So rev-vdW-DF2 missed our pass mark (0.2 eV and 25%, with differences under 50% off and 85% right in sign). Trends between faces are barely tested. No measured case had a halogen, a precursor or a large ligand, or was on Mo or a compound.", "A random 75 early fragments were searched again, about three times as hard and from another seed. In rev-vdW-DF2 that found a state over 0.1 eV lower (3% of a mean formation energy) in 6 of them, by at most 0.8 eV. The larger ones among them had had about 50 to 65 starts on PET-MAD, where later ones have 112."], "first_starts_that_became_something_else_on_PET-MAD": {"cyclo[C(CH2)CH2CH]*": 6, "cyclo[C(CH)CH2CH2]*": 5}, "formation_energy_eV": {"reaction": "4 CH4(g) → CH2C(CH)CH2* + 5.5 H2(g)", "rev-vdW-DF2": 4.42, "r²SCAN+rVV10": 4.82, "optB88-vdW": 4.47, "RPBE": 5.9, "range": "1.48 eV, 30% of their mean size (0.40 eV without RPBE)", "signs": "agree"}, "in_rev-vdW-DF2": {"bonded": "C to 1 Al and 1 Rh; C to 1 Rh (×3)", "bonds_to_the_slab_Å": {"C1–Al(s)": [1.98], "C1–Rh(s)": [2.24], "C3–Rh(s)": [2.2], "C4–Rh(s)": [2.27], "C7–Rh(s)": [2.2]}, "own_bonds_Å": {"C1–H2": 1.1, "C1–C3": 1.45, "C3–C4": 1.44, "C4–H5": 1.1, "C4–H6": 1.09, "C3–C7": 1.47, "C7–H8": 1.1, "C7–H9": 1.09}, "bader_charge_e": -1.0, "bader_charges_e": {"C1": -0.77, "H2": 0.01, "C3": -0.04, "C4": -0.18, "H5": 0.03, "H6": 0.05, "C7": -0.13, "H8": 0.0, "H9": 0.03}, "work_function_eV": {"clean": 5.05, "with_it": 4.53}, "d_band_centre_of_the_bonded_atoms_when_clean_eV": -1.61, "largest_move_of_a_slab_atom_Å": 0.21, "wavenumbers_cm-1": "116 136 230 317 361 386 436 553 614 674 742 794 856 898 959 983 1021 1092 1286 1306 1425 1436 2948 2984 3000 3052 3096", "poses_and_their_eV_above_it_on_the_structures_mesh": [["C to 1 Al and 1 Rh; C to 1 Rh (×3)", 0.0], ["C to 1 Al and 2 Rh; C to 1 Al; C to 1 Rh (×2)", 0.08], ["C to 1 Al and 2 Rh; C to 1 Rh (×2); C to 1 Al", 0.08], ["C to 2 Al and 1 Rh; C to 1 Al and 1 Rh (×2); C to 1 Rh", 0.14], ["C to 1 Al and 1 Rh; C to 1 Rh (×2); C to 1 Al", 0.18]], "structure_Å": "C1 0.00 0.00 1.58; H2 -0.18 -0.94 2.13; C3 -0.82 1.12 1.99; C4 -2.21 0.83 2.16; H5 -2.90 1.63 2.44; H6 -2.48 -0.16 2.53; C7 -0.25 2.48 2.03; H8 -0.92 3.21 2.49; H9 0.74 2.50 2.51; Al(s) 1.26 0.39 0.11; Rh(s) -1.54 0.47 0.02; Rh(s) 0.15 2.89 -0.09"}, "run_times": ["a search for a fragment's poses with the learned potential PET-MAD (73 atoms): 385 s on 16 vCPUs (Intel Xeon).", "relaxations with a learned potential, and not DFT (73 atoms): 17 s on one shared H100.", "rev-vdW-DF2 relaxation of a slab, 6 runs (64 to 73 atoms): 21 to 84 s each on 16 vCPUs (AMD EPYC, Intel Xeon).", "rev-vdW-DF2 single point on a slab, with a search for lower electronic states, 4 runs (64 to 73 atoms): 12 to 673 s each on 16 vCPUs (AMD EPYC, Intel Xeon).", "r²SCAN+rVV10 single point on a slab, with a search for lower electronic states, 2 runs (64 to 73 atoms): 55 to 129 s each on 16 vCPUs (AMD EPYC, Intel Xeon).", "optB88-vdW single point on a slab, with a search for lower electronic states, 2 runs (64 to 73 atoms): 19 to 65 s each on 16 vCPUs (AMD EPYC).", "RPBE single point on a slab, with a search for lower electronic states, 2 runs (64 to 73 atoms): 16 to 40 s each on 16 vCPUs (AMD EPYC, Intel Xeon).", "rev-vdW-DF2 force constants of an adsorbate by finite differences in the DFT code, 2 runs (73 atoms): 201 to 298 s each on 16 vCPUs (AMD EPYC)."]}